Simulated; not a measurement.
{"material": "Cmcm CaAg(010) on I4/mmm Y₂BiO₂(101)", "family": "joints between two conductors", "design": {"substrate": "Y2BiO2", "film": "CaAg", "fit": 1}, "method": "One abrupt interface between two stoichiometric slabs in vacuum, at 0 K, with the film strained to the substrate. Indices are on the axes of each space group's standard setting. Each crystal was relaxed beforehand in r²SCAN+rVV10 in VASP. The learned potential PET-MAD ranked its faces and endings, and with D3 chose the arrangement, and but for magnetic metals and some other magnets set the film's thinning and inner displacements and each slab's far face, which DFT holds as they are. r²SCAN+rVV10 in our DFT code (PAW, 480 eV, dipole correction) relaxed up to 6 Å on each side of the interface, and the same atoms of each slab alone, for up to three pairs of endings. The values are those of the pair with the highest work of separation less the cost of its two cuts, which is the potential's less what the bare slabs gain in DFT.", "check_against_measurements": {"summary": "The works were compared with published values for 30 pairs. The 6 pairs of solid elements, whose values rest on estimated surface energies, were 0.27 J/m² off (root mean square), but the 24 of a metal on a carbide, nitride or boride, mostly measured as liquid drops and then raised by 28% (the median by which the solid metals' calculated surface energies exceed their liquids' measured surface tensions), were 1.3 J/m² too high on average, and their differences hardly beat predicting none (1.15 against 1.26 J/m²). The work functions of 41 faces, nearly all of elements, were 0.31 eV off, and 0.11 eV too low on average. Works between other compounds, and the distance, are unchecked. About a fifth of the library was added after this comparison: most of its magnets, ordered alloys and semimetals, every crystal of over 24 atoms, and those with Pr, Nd or a noble gas.", "properties": {"work of separation": {"bar": "missed, with an error in a change of 1.18 J/m², against a bar of 0.45 and 1.44 for predicting no change", "least_change_taken_as_resolved": "1.45 J/m²"}, "contact potential": {"bar": "missed, with an error in a change of 0.41 eV, against a bar of 0.30 and 0.82 for predicting no change", "least_change_taken_as_resolved": "0.45 eV"}}}, "warnings": ["Nothing tests how far the two crystals would react in time, or whether this interface could be grown. Other faces, endings or oxygen contents can give very different values."], "substrate": {"formula": "Y2BiO2", "space_group": "I4/mmm", "lattice_lengths_A": [3.855, 3.855, 13.401], "face": "(101)", "cells_in_the_ending": 1, "outer_planes_before_relaxing": "Bi, O at 0.9 Å, Y at 1.2 Å, Y at 2.5 Å", "on_the_relaxed_bare_face": "each element's outermost atom lies at a depth of 0.0 Å for Bi, 0.1 Å for O and 0.3 Å for Y", "bare_work_function_eV": 3.61}, "film": {"formula": "CaAg", "space_group": "Cmcm", "lattice_lengths_A": [3.979, 11.276, 4.695], "face": "(010)", "cells_in_the_ending": 1, "outer_planes_before_relaxing": "Ca, Ag at 0.8 Å, Ag at 2.4 Å", "on_the_relaxed_bare_face": "each element's outermost atom lies at a depth of 0.0 Å for Ca and 0.8 Å for Ag", "note": "The lattice lengths are the unstrained crystal's, and the bare levels the strained film's.", "bare_work_function_eV": 2.86}, "fit": "3 cells of CaAg(010) on 2 of Y₂BiO₂(101), with [100] along [010], in 53.8 Å² and 76 atoms; the film is strained by −1.0% and −3.1% in the plane and +2.0% along its normal", "values": {"work_of_separation_J_per_m2": 1.32, "shortest_distance_across_A": 2.26, "contact_potential_eV": -0.75}, "standard_errors": {}, "definitions": {"work_of_separation_J_per_m2": "The energy to part the interface into two relaxed slabs, with the film still strained.", "shortest_distance_across_A": "The shortest distance between an atom of the substrate and one of the film.", "contact_potential_eV": "The film's work function less the substrate's, on the bare faces that join."}, "search": ["the learned potential PET-MAD, with D3's dispersion, relaxed 30 placings of 3 pairs of endings, and has a work of separation of 1.43 J/m² for this one", "Y₂BiO₂ ends, before relaxing and in one cell of its face, in Bi, O at 0.9 Å, Y at 1.2 Å, Y at 2.5 Å", "CaAg ends, before relaxing and in one cell of its face, in Ca, Ag at 0.8 Å, Ag at 2.4 Å"], "other_endings": ["in the same DFT with Y₂BiO₂ ending in Y, O at 0.3 Å, Bi at 1.2 Å, O at 2.2 Å, which ranks 0.28 J/m² behind: contact potential +0.36 eV and work of separation 1.14 J/m², with a bare work function of 2.49 eV for Y₂BiO₂ and Ca–O nearest across (its joined cell's furthest atom, of Ca, moved 1.24 Å; less sure, for a rearranged joined cell)", "in the same DFT with Y₂BiO₂ ending in O, Y at 0.3 Å, Y at 1.5 Å, O at 1.9 Å, which ranks 0.36 J/m² behind: contact potential +0.83 eV and work of separation 0.96 J/m², with a bare work function of 2.02 eV for Y₂BiO₂ and Ca–O nearest across (its joined cell's furthest atom, of Bi, moved 1.65 Å; less sure, for a rearranged joined cell and the start of a reaction or of mixing)"], "bonding": "shortest distance across 2.26 Å (Ca–O, the film's atom first); contacts within 1.17 times their covalent radii and 0.7 Å of both atoms' shortest: Ca–O 3.7 per nm² at 2.26–2.28 Å, Ag–Bi 1.9 per nm² at 2.99 Å, Ca–Bi 3.7 per nm² at 3.07–3.62 Å", "structure": {"cell_A": [[3.855, 0.0, 0.0], [0.0, 13.945, 0.0], [0.0, 0.0, 44.8]], "symbols": "O Y Y O Bi O Y Y O Bi O Y Y O Bi O Y Y O Bi O Y Y O Bi O Y Y O Bi O Y Y O Bi O Y Y O Bi Ca Ag Ag Ca Ca Ag Ag Ca Ca Ag Ag Ca Ca Ag Ag Ca Ca Ag Ag Ca Ca Ag Ag Ca Ca Ag Ag Ca Ca Ag Ag Ca Ca Ag Ag Ca", "substrate_atoms": 40, "positions_from_the_learned_potential_A": [[3.85, 0.62, 7.13], [1.92, 1.56, 7.58], [1.92, 6.0, 8.77], [3.85, 7.03, 9.04], [3.84, 3.35, 9.67], [1.93, 6.5, 10.89], [1.92, 0.59, 11.28], [1.93, 4.83, 12.42], [3.86, 5.88, 12.73], [3.86, 2.13, 13.65], [1.93, 5.35, 14.58], [3.86, 6.41, 14.88], [1.98, 3.7, 16.07], [0.05, 4.77, 16.43], [0.07, 0.94, 17.39], [2.03, 4.15, 18.27], [0.11, 5.19, 18.63], [2.05, 2.47, 19.61], [0.15, 3.48, 20.23], [3.58, 0.13, 21.08], [1.92, 7.6, 7.13], [3.85, 8.53, 7.58], [3.85, 12.97, 8.77], [1.92, 0.06, 9.04], [1.91, 10.32, 9.67], [3.85, 13.47, 10.89], [3.85, 7.56, 11.28], [3.86, 11.8, 12.42], [1.93, 12.86, 12.73], [1.93, 9.1, 13.65], [3.86, 12.32, 14.58], [1.93, 13.38, 14.88], [3.8, 10.67, 16.12], [1.88, 11.74, 16.46], [1.83, 7.95, 17.53], [3.74, 11.18, 18.34], [1.82, 12.24, 18.62], [3.67, 9.58, 19.8], [1.74, 10.64, 20.33], [2.45, 6.66, 21.06], [0.73, 10.29, 37.67], [2.66, 7.97, 36.86], [2.66, 10.29, 35.21], [0.73, 7.97, 34.42], [2.66, 10.29, 32.0], [0.73, 7.97, 31.2], [0.73, 10.29, 29.51], [2.66, 7.97, 28.71], [0.85, 10.38, 26.37], [2.68, 7.92, 25.7], [2.96, 10.2, 24.05], [0.75, 7.94, 23.27], [0.73, 5.64, 37.67], [2.66, 3.32, 36.86], [2.66, 5.64, 35.21], [0.73, 3.32, 34.42], [2.66, 5.64, 32.0], [0.73, 3.32, 31.2], [0.73, 5.64, 29.51], [2.66, 3.32, 28.71], [0.67, 5.52, 26.33], [2.55, 3.27, 25.29], [2.55, 5.66, 23.91], [0.4, 3.65, 22.49], [0.73, 1.0, 37.67], [2.66, 12.62, 36.86], [2.66, 1.0, 35.21], [0.73, 12.62, 34.42], [2.66, 1.0, 32.0], [0.73, 12.62, 31.2], [0.73, 1.0, 29.51], [2.66, 12.62, 28.71], [0.67, 1.03, 26.14], [2.7, 12.68, 25.33], [2.55, 1.04, 23.61], [1.47, 11.85, 22.27]], "relaxed_positions_A": [[3.85, 0.62, 7.13], [1.92, 1.56, 7.58], [1.92, 6.0, 8.77], [3.85, 7.03, 9.04], [3.84, 3.35, 9.67], [1.93, 6.5, 10.89], [1.92, 0.59, 11.28], [1.93, 4.83, 12.42], [3.86, 5.88, 12.73], [3.86, 2.13, 13.65], [1.93, 5.35, 14.58], [3.86, 6.41, 14.88], [1.96, 3.71, 16.05], [0.03, 4.79, 16.42], [0.01, 1.03, 17.23], [1.99, 4.14, 18.24], [0.07, 5.15, 18.62], [1.98, 2.46, 19.59], [0.09, 3.55, 20.23], [3.73, 0.19, 20.76], [1.92, 7.6, 7.13], [3.85, 8.53, 7.58], [3.85, 12.97, 8.77], [1.92, 0.06, 9.04], [1.91, 10.32, 9.67], [3.85, 13.47, 10.89], [3.85, 7.56, 11.28], [3.86, 11.8, 12.42], [1.93, 12.86, 12.73], [1.93, 9.1, 13.65], [3.86, 12.32, 14.58], [1.93, 13.38, 14.88], [3.82, 10.72, 16.1], [1.9, 11.77, 16.43], [1.95, 8.02, 17.5], [3.79, 11.26, 18.3], [1.86, 12.36, 18.58], [3.75, 9.82, 19.9], [1.82, 10.86, 20.32], [2.12, 7.06, 20.46], [0.73, 10.24, 37.45], [2.66, 7.91, 36.63], [2.66, 10.23, 34.99], [0.73, 7.91, 34.19], [2.66, 10.24, 31.77], [0.73, 7.91, 30.97], [0.73, 10.24, 29.29], [2.66, 7.91, 28.49], [0.84, 10.32, 26.13], [2.64, 7.87, 25.44], [2.94, 10.14, 23.8], [0.67, 7.84, 23.05], [0.73, 5.59, 37.45], [2.66, 3.26, 36.63], [2.66, 5.59, 34.99], [0.73, 3.26, 34.19], [2.66, 5.59, 31.77], [0.73, 3.26, 30.97], [0.73, 5.59, 29.29], [2.66, 3.26, 28.49], [0.64, 5.46, 26.1], [2.54, 3.2, 25.12], [2.51, 5.59, 23.73], [0.4, 3.46, 22.47], [0.73, 0.94, 37.45], [2.66, 12.56, 36.63], [2.66, 0.94, 34.99], [0.73, 12.56, 34.19], [2.66, 0.94, 31.77], [0.73, 12.56, 30.97], [0.73, 0.94, 29.29], [2.66, 12.56, 28.49], [0.7, 0.96, 25.91], [2.77, 12.61, 25.11], [2.58, 0.98, 23.4], [1.55, 12.08, 22.24]], "largest_force_eV_per_A": 0.032}, "run_times": ["structure search with the learned potential PET-MAD and D3 (76 atoms): 132 s on 16 vCPUs (AMD EPYC).", "r²SCAN+rVV10 relaxation of a slab in our DFT code, 4 runs (40 to 76 atoms): 52 to 413 s each on 16 vCPUs (AMD EPYC, Intel Xeon).", "r²SCAN+rVV10 single point of a slab in our DFT code, 4 runs (40 to 76 atoms): 22 to 125 s each on 16 vCPUs (AMD EPYC, Intel Xeon).", "r²SCAN+rVV10 relaxation of a slab in our DFT code, 3 runs (36 to 76 atoms): 85 to 1,415 s each on 16 vCPUs (Intel Xeon).", "r²SCAN+rVV10 single point of a slab in our DFT code, 3 runs (36 to 76 atoms): 94 to 676 s each on 16 vCPUs (Intel Xeon)."]}